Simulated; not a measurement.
{"formula": "MgCd4S5", "space_group": "R3m", "property": "Raman spectrum", "method": {"name": "harmonic modes at Γ, from force constants by displacements in r²SCAN+rVV10, and Born charges and Raman tensors by perturbation theory in r²SCAN, with Placzek's formula for a powder's areas at 532 nm and 300 K, off resonance", "program": "The DFT code, with our own scripts for the modes, their symmetries and their areas", "known_error": "In our tests on 40 insulators, half of 110 measured Raman lines were met within 1.4%, and nine in ten within 7%; the line of largest area was the one that is measured strongest in 8 of 10 crystals (whose spectra we took from memory), and no efficiency was set against a measured one."}, "notes": ["Strongest means of largest area. Widths aren't calculated, and a narrow line may stand taller.", "Only a few kinds of bond are examined in naming a mode's motion, so it may also stretch others.", "The remaining notes are on the crystal's structure and ground state.", "The gap in r²SCAN+rVV10 is typically 20 to 30% too narrow, by our tests."], "caution": "Some of these results are doubtful; see the notes after them.", "structure": {"cell": {"a": 4.108, "c": 50.325}, "sites": [["Mg", "3a", 0, 0, 0], ["Cd", "3a", 0, 0, 0.2], ["Cd", "3a", 0, 0, 0.398], ["Cd", "3a", 0, 0, 0.6008], ["Cd", "3a", 0, 0, 0.7991], ["S", "3a", 0, 0, 0.1497], ["S", "3a", 0, 0, 0.3476], ["S", "3a", 0, 0, 0.5506], ["S", "3a", 0, 0, 0.7488], ["S", "3a", 0, 0, 0.9515]], "relaxed_in": "r²SCAN+rVV10", "starting_structure": "a calculated one from the Alexandria database"}, "values": {"lines_allowed_by_symmetry": 18, "strongest_line_cm-1": 61, "strongest_line_percent_of_area": 44, "strongest_line_efficiency_1e-9_per_cm_per_sr": 140, "total_efficiency_1e-9_per_cm_per_sr": 310, "lines": [{"frequency_cm-1": 29, "symmetry": "E", "area_percent_of_strongest": null, "kinetic_energy_and_motion": "Cd 80%, S 20%"}, {"frequency_cm-1": 30, "symmetry": "E", "area_percent_of_strongest": null, "kinetic_energy_and_motion": "Cd 75%, S 22%"}, {"frequency_cm-1": 38, "symmetry": "E", "area_percent_of_strongest": null, "kinetic_energy_and_motion": "Cd 83%, S 17%"}, {"frequency_cm-1": 61, "symmetry": "E", "area_percent_of_strongest": 100, "kinetic_energy_and_motion": "S 48%, Mg 37%"}, {"frequency_cm-1": 82, "symmetry": "A1", "area_percent_of_strongest": 18, "kinetic_energy_and_motion": "Cd 83%, S 17%"}, {"frequency_cm-1": 95, "symmetry": "A1", "area_percent_of_strongest": "<1", "kinetic_energy_and_motion": "Cd 75%, S 20%"}, {"frequency_cm-1": 132, "symmetry": "A1", "area_percent_of_strongest": 3, "kinetic_energy_and_motion": "Cd 95%"}, {"frequency_cm-1": 184, "symmetry": "A1", "area_percent_of_strongest": 5, "kinetic_energy_and_motion": "S 42%, Cd 30%, Mg 27%"}, {"frequency_cm-1": 239, "symmetry": "E", "area_percent_of_strongest": 40, "kinetic_energy_and_motion": "S 79%, Cd 21%; stretches Cd–S"}, {"frequency_cm-1": 244, "symmetry": "E", "area_percent_of_strongest": 4, "kinetic_energy_and_motion": "S 80%, Cd 20%; stretches Cd–S"}, {"frequency_cm-1": 250, "symmetry": "E", "area_percent_of_strongest": 4, "kinetic_energy_and_motion": "S 82%, Cd 18%; stretches Cd–S"}, {"frequency_cm-1": 253, "symmetry": "A1", "area_percent_of_strongest": 7, "kinetic_energy_and_motion": "S 76%, Cd 16%; stretches Cd–S"}, {"frequency_cm-1": 255, "symmetry": "E", "area_percent_of_strongest": 2, "kinetic_energy_and_motion": "S 83%, Cd 17%; stretches Cd–S"}, {"frequency_cm-1": 297, "symmetry": "A1", "area_percent_of_strongest": 36, "kinetic_energy_and_motion": "S 90%; stretches Cd–S"}, {"frequency_cm-1": 303, "symmetry": "A1", "area_percent_of_strongest": "<1", "kinetic_energy_and_motion": "S 88%; stretches Cd–S"}, {"frequency_cm-1": 303, "symmetry": "A1", "area_percent_of_strongest": "<1", "kinetic_energy_and_motion": "S 93%; stretches Cd–S"}, {"frequency_cm-1": 321, "symmetry": "E", "area_percent_of_strongest": 1, "kinetic_energy_and_motion": "Mg 56%, S 44%; stretches Mg–S"}, {"frequency_cm-1": 376, "symmetry": "A1", "area_percent_of_strongest": 5, "kinetic_energy_and_motion": "Mg 55%, S 44%; stretches Mg–S"}], "optical_modes_by_where_symmetry_allows_them": {"Raman and infrared": "9A1 + 9E"}, "mean_electronic_permittivity": 5.08}, "ground_state": {"method": "r²SCAN+rVV10", "program": "dft", "energy_above_hull_meV_per_atom": 16, "magnetic_order": "none"}, "notes_on_the_results": {"notes": ["Its lines under 50 cm⁻¹ aren't counted among the strongest, in the shares or in the efficiencies. They lie close to the laser's own line, and their areas go nearly as the inverse square of an unsure frequency. As calculated, and in percent of the strongest line above 50 cm⁻¹, those areas are 27 at 29, under 1 at 30 and 9 at 38 cm⁻¹.", "For the three strongest lines above 50 cm⁻¹, the sites with at least 15% of the kinetic energy are: S2 (47%) and Mg (37%) in the E line at 61 cm⁻¹; S1 (29%), S3 (23%) and S4 (18%) in the E line at 239 cm⁻¹; S2 (64%) and S5 (19%) in the A1 line at 297 cm⁻¹. An element's sites are numbered in the structure's order.", "With a least direct gap of only 1.77 eV in r²SCAN+rVV10, the Raman strengths are rough, and in our test a gap of 1.2 eV gave ZnO the wrong strongest line. They grow fast as a gap narrows, so any error in the gap shows in them, and a laser of 2.33 eV that is near the real gap, or above it, gives other strengths, by resonance.", "Polar modes are given at their transverse frequencies, with only the Raman area that is scattered within about 15 cm⁻¹ of those. Their longitudinal and oblique waves scatter at other frequencies, up to 394 cm⁻¹, and are left out of the lines, the total and the shares.", "A separate calculation of its harmonic spectrum, by frozen waves, found no imaginary mode at its own wavevectors."]}, "run_times": {"this_property": ["r²SCAN+rVV10 finite-difference Γ-point phonons with their ground state (10 atoms, 100 k-points): 47 s on 16 vCPUs (AMD EPYC).", "r²SCAN DFPT permittivity and Born charges with their ground state (10 atoms, 100 k-points, further k-points of its own for the field's response): 23 s on 16 vCPUs (AMD EPYC).", "r²SCAN DFPT Raman tensors and χ⁽²⁾ with their ground state (10 atoms, 49 k-points, 392-point k-mesh for the density and further k-points of its own for the field's response): 4.7 min on 16 vCPUs (AMD EPYC).", "Together these used 94 vCPU-minutes."]}}